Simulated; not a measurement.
{"formula": "PdH", "space_group": "Fm-3m", "property": "surface energy and work function", "of": {"face": "(1 0 0)", "termination": "PdH, with PdH at 2.05 Å beneath it as cut"}, "method": {"name": "r²SCAN on a slab", "program": "dft", "known_error": "In our r²SCAN tests, work functions were 0.2 eV too low on average and up to 0.7 (37 faces of 16 crystals), and five elements' mean surface energies within 21% of measurement; compounds' are untested."}, "notes": ["The surface stress is rough: in our test on one face of a metal, it went from 0.8 to 1.9 N/m with the mesh and the thickness.", "The cut breaks 47.6 Pd–Pd (2.90 Å) and 23.8 Pd–H (2.05 Å) bonds per nm², for the two new faces together.", "The slab is bare and stoichiometric. A learned potential (PET-OMat) chose its cut and starting positions, from which r²SCAN relaxed it, with its middle held. A reconstruction may have been missed, and no other thickness was tried.", "The remaining notes are on the crystal's structure and ground state.", "A real form can lie above another if it is made at high pressure or temperature. DFT can also misrank two forms, as r²SCAN puts rutile above anatase, and hcp Co above bcc.", "The competing phase PdH in space group F-43m has its ions in tetrahedra, and isn't the usual form, which is rock salt."], "caution": "Some of these results are doubtful; see the notes after them.", "structure": {"cell": {"a": 4.101}, "sites": [["Pd", "4a", 0, 0, 0], ["H", "4b", 0.5, 0.5, 0.5]], "relaxed_in": "r²SCAN", "starting_structure": "a measured one from the Crystallography Open Database", "slab": {"atoms": 16, "thickness_A": 16.4, "surface_cell": {"a": 2.9, "b": 2.9, "gamma": 90.0}}}, "values": {"surface_energy_J_per_m2": 1.04, "work_function_eV": 4.8, "tensile_surface_stress_averaged_over_directions_N_per_m": 3.0, "outer_atoms_move_out_from_slab_middle_A": {"Pd": -0.06, "H": 0.04}}, "ground_state": {"method": "r²SCAN", "program": "dft", "energy_above_hull_meV_per_atom": 51, "magnetic_order": "none"}, "notes_on_the_results": {"notes": ["Relaxed in a learned potential, the crystal itself gains a little by distorting, which may have lowered this surface energy by up to 0.06 J/m².", "The remaining notes are on the crystal's structure and ground state.", "The crystal lies 51 meV per atom above another structure of this formula, one from OQMD in space group F-43m."]}, "run_times": {"this_property": ["The learned potential PET-OMat, first guess at the structure, which DFT may not use (2 atoms): 7 s on 4 vCPUs (AMD EPYC).", "The learned potential PET-OMat, screening and relaxations of candidate slabs, 4 runs (at most 112 atoms): from 43 s (1 face) to 2.7 min (7 faces) on 16 vCPUs (AMD EPYC), summing to 5.4 min.", "r²SCAN relaxation in a fixed cell, 4 runs (cell with vacuum): from 15 s (16 atoms, 169 k-points, 3 steps) to 70 s (30 atoms, 78 k-points, 5 steps) on 16 vCPUs, summing to 2.3 min.", "r²SCAN single point, 5 runs: from 15 s (4 atoms, 6,555 k-points) to 2.2 min (60 atoms, 95 k-points, cell with vacuum) on 16 vCPUs, summing to 4.4 min.", "r²SCAN single point, 3 runs: from 18 s (2 atoms, 11,552 k-points) to 36 s (2 atoms, 11,970 k-points) on 4 vCPUs (Intel Xeon), summing to 75 s.", "Together these used 3.3 vCPU-hours.", "These runs were for 4 cuts of its faces together."]}}